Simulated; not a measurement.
{"material": "amorphous Sm₁O₁.₀₉N₀.₂₇ on monolayer MoSe₂", "family": "amorphous insulators on monolayer channels", "design": {"channel": "MoSe2", "host": "Sm", "guest": null, "share": 0.2, "nitrogen": 0.2}, "what": "one periodic stack of amorphous Sm₁O₁.₀₉N₀.₂₇ and monolayer MoSe₂, with two interfaces", "formula": "Mo12Sm48H8N14O55Se24", "method": "A stack is periodic, with one perfect trigonal prismatic sheet of 12 formula units between the two faces of a film of the insulator. The film was melted and quenched alone by the learned potential PET-MAD, with every mass set to 25 u, and four hydrogens on each face, which extra anions balance (two H₂O in an oxide). Restraints kept it within 21 Å, the anions apart, and each hydrogen on an anion near its face. That potential, with D3's dispersion, laid the sheet on the film and set the stack's height. Then r²SCAN+rVV10 relaxed its atoms for up to about eight steps at Γ, and r²SCAN at one other k-point lined up the sheet and the film's middle by the potentials at their atoms. The insulator's edges are medians over 6 cells of the glass alone, which PET-MAD quenched and r²SCAN relaxed. They are from PBE0 with 1/ε∞ of exact exchange, in one snapshot of PET-MAD's zero-point and 300 K vibrations. The sheet is cut from the 2H crystal, as r²SCAN+rVV10 relaxes that. Its edges are the free sheet's in HSE06, each moved as spin–orbit coupling moves r²SCAN's. The code is our DFT code, but for the crystal, the spin–orbit shifts and the glass's ε∞, which are VASP's.", "check_against_measurements": {"summary": "This method failed its check, against 20 barriers for holes by photoemission on MoS₂ and WS₂ of one or more layers. A change of insulator was 1.31 eV off (root mean square), where 0.5 was allowed and predicting no change gives 1.28. The values were 1.0 eV off, and the worst, one each of TiO₂ and ZnO, 2.5 eV. Three changes of channel on silica were 0.95 eV off, against 0.57. Six conduction edges by internal photoemission were from 0.4 eV too low to 1.4 eV too high. These figures are from before hydrogen was tethered to the anions in the melt. The channel's gap, which the barrier for electrons subtracts, is unchecked, as are the density, the permittivity and the bonds.", "properties": {}}, "known_limit": "Where our DFT code holds a lanthanide's 4f shell in the core, it uses pslibrary's PAW files with an added f projector. That projector was set by agreement with VASP, so a repeat in VASP isn't wholly independent.", "caveats": ["The barriers rest on the dipoles of the film's faces, which the potential and the assumed amount of hydrogen set, and the standard errors leave that out. The potential feels no long-range field, and nothing keeps a film unpolarised. So a stack's barriers are for the film's middle, between faces whose own can differ by 2 eV. An insulator that is grown on a sheet may meet it quite differently, and its screening of the sheet's gap isn't included.", "A stack has a gap if r²SCAN gives it over 0.3 eV at its one k-point. The others are averaged in, and the mean is unsound if they are the majority.", "The learned potential treated Sm as Y. DFT has Sm with its 4f shell in the core, so the edges leave out any 4f levels.", "By our own rule, a cell is partly crystallised if its cations' strongest Bragg peak is over half a perfect crystal's. Glassy ones have 0.15 to 0.4 of it, and some lie between.", "The hybrid's gaps of these glasses can miss those of real films by about 2 eV either way. Silica's is 9.9 eV against a measured 8.9 (Afanas'ev and Stesmans, 2000).", "The quick quench leaves defects in some films, such as molecules of water, or silicon with under four anions."], "this_stack": {"electron_barrier_ev": null, "hole_barrier_ev": null, "r2scan_gap_at_one_k_point_ev": 0.199}, "mean_of_all_stacks": {"electron_barrier_ev": null, "hole_barrier_ev": null, "percent_with_a_gap": 31.25}, "partly_crystallised": false, "strongest_bragg_peak_of_the_cations": 0.328, "closest_pair_across_without_hydrogen": {"atoms": "Se–O", "angstrom": 2.67}, "hydrogens_on_no_anion": 0, "quench_ps": 14.4, "structure_from_learned_potential": {"lattice_angstrom": [[11.46, 0.0, 0.0], [-5.73, 9.924, 0.0], [0.0, 0.0, 24.614]], "sites_fractional": [["Mo", 0.1638, 0.6642, 0.0596], ["Se", 0.8235, 0.3279, 0.9922], ["Se", 0.8281, 0.3272, 0.1263], ["Mo", 0.3281, 0.9959, 0.0594], ["Se", 0.9955, 0.661, 0.994], ["Se", 0.9968, 0.6634, 0.1271], ["Mo", 0.1621, 0.1641, 0.0579], ["Se", 0.8256, 0.8305, 0.9957], ["Se", 0.827, 0.8275, 0.126], ["Mo", 0.3304, 0.4966, 0.0585], ["Se", 0.9934, 0.1625, 0.9908], ["Se", 0.999, 0.1693, 0.1244], ["Mo", 0.4945, 0.8289, 0.0601], ["Se", 0.1645, 0.4986, 0.9915], ["Se", 0.161, 0.4943, 0.1237], ["Mo", 0.495, 0.3291, 0.0593], ["Se", 0.1604, 0.9944, 0.9913], ["Se", 0.1612, 0.9989, 0.1266], ["Mo", 0.6575, 0.6601, 0.0603], ["Se", 0.33, 0.3301, 0.9911], ["Se", 0.3273, 0.3291, 0.1259], ["Mo", 0.8283, 0.9995, 0.0601], ["Se", 0.4964, 0.6641, 0.9919], ["Se", 0.4921, 0.6612, 0.1276], ["Mo", 0.6596, 0.1614, 0.0598], ["Se", 0.3293, 0.8297, 0.9922], ["Se", 0.3283, 0.8303, 0.1273], ["Mo", 0.8277, 0.495, 0.0604], ["Se", 0.4941, 0.1616, 0.9917], ["Se", 0.4937, 0.1628, 0.1268], ["Mo", 0.9963, 0.8295, 0.06], ["Se", 0.6627, 0.4969, 0.9924], ["Se", 0.6597, 0.4949, 0.1275], ["Mo", 0.9935, 0.3298, 0.0573], ["Se", 0.661, 0.9958, 0.9925], ["Se", 0.6614, 0.9965, 0.1274], ["Sm", 0.5994, 0.1909, 0.6428], ["Sm", 0.683, 0.2751, 0.2856], ["O", 0.663, 0.3319, 0.4649], ["N", 0.3154, 0.4524, 0.5728], ["O", 0.2304, 0.2273, 0.2744], ["O", 0.3012, 0.6318, 0.446], ["O", 0.3582, 0.3871, 0.7232], ["O", 0.9297, 0.9329, 0.8086], ["Sm", 0.0741, 0.6521, 0.2667], ["Sm", 0.3942, 0.8567, 0.6388], ["O", 0.5027, 0.1901, 0.7336], ["O", 0.9121, 0.7406, 0.8957], ["N", 0.8208, 0.4199, 0.7725], ["Sm", 0.6746, 0.024, 0.5537], ["O", 0.5872, 0.8366, 0.4945], ["Sm", 0.318, 0.9396, 0.3345], ["O", 0.3104, 0.2, 0.5196], ["O", 0.3269, 0.572, 0.8035], ["O", 0.889, 0.8338, 0.306], ["Sm", 0.5242, 0.6424, 0.5442], ["Sm", 0.8967, 0.1734, 0.6497], ["O", 0.4161, 0.9746, 0.4167], ["Sm", 0.6536, 0.7445, 0.422], ["O", 0.2584, 0.72, 0.3273], ["O", 0.3459, 0.4681, 0.3385], ["Sm", 0.4305, 0.6818, 0.3017], ["O", 0.8645, 0.9267, 0.6933], ["O", 0.9501, 0.5321, 0.4573], ["N", 0.6248, 0.5868, 0.6872], ["O", 0.1056, 0.2122, 0.4592], ["Sm", 0.9308, 0.1965, 0.4057], ["O", 0.2521, 0.8508, 0.8425], ["O", 0.2317, 0.9576, 0.6564], ["O", 0.9101, 0.0829, 0.5726], ["Sm", 0.7712, 0.5918, 0.6169], ["O", 0.113, 0.5851, 0.761], ["O", 0.0674, 0.2887, 0.7937], ["Sm", 0.9484, 0.5104, 0.695], ["Sm", 0.8636, 0.3707, 0.5235], ["N", 0.7527, 0.7702, 0.5791], ["Sm", 0.1279, 0.6109, 0.4006], ["O", 0.5467, 0.9121, 0.2652], ["Sm", 0.7433, 0.6148, 0.2883], ["O", 0.4664, 0.1413, 0.3077], ["N", 0.6346, 0.0948, 0.827], ["Sm", 0.2956, 0.156, 0.7035], ["Sm", 0.1953, 0.0849, 0.4469], ["N", 0.1103, 0.1499, 0.6667], ["Sm", 0.5024, 0.3651, 0.4929], ["Sm", 0.1856, 0.5459, 0.5934], ["O", 0.9609, 0.127, 0.3281], ["O", 0.9714, 0.6208, 0.3452], ["O", 0.775, 0.1451, 0.4745], ["O", 0.9213, 0.5526, 0.5726], ["Sm", 0.8851, 0.9232, 0.5204], ["Sm", 0.437, 0.4242, 0.6359], ["O", 0.7549, 0.6389, 0.3866], ["Sm", 0.867, 0.2784, 0.8127], ["O", 0.6171, 0.6967, 0.2654], ["Sm", 0.3028, 0.0484, 0.5738], ["Sm", 0.638, 0.4052, 0.7419], ["Sm", 0.1965, 0.6328, 0.8403], ["O", 0.1911, 0.5268, 0.2507], ["O", 0.4272, 0.2266, 0.6282], ["O", 0.9115, 0.0223, 0.2283], ["Sm", 0.7892, 0.4643, 0.3954], ["Sm", 0.3848, 0.8344, 0.4836], ["O", 0.0429, 0.3933, 0.664], ["Sm", 0.4036, 0.2912, 0.3289], ["O", 0.7315, 0.4016, 0.6636], ["O", 0.2321, 0.7388, 0.5482], ["Sm", 0.0116, 0.9233, 0.6371], ["Sm", 0.0805, 0.0119, 0.2759], ["Sm", 0.8301, 0.7571, 0.7508], ["O", 0.5916, 0.8179, 0.3579], ["Sm", 0.1624, 0.7971, 0.7279], ["Sm", 0.0799, 0.9007, 0.8471], ["O", 0.2132, 0.0326, 0.7771], ["N", 0.9508, 0.7218, 0.6815], ["N", 0.8436, 0.4988, 0.2466], ["O", 0.8431, 0.1477, 0.7382], ["O", 0.095, 0.3974, 0.3815], ["O", 0.876, 0.9003, 0.4321], ["O", 0.993, 0.7311, 0.7948], ["O", 0.1678, 0.0106, 0.3607], ["Sm", 0.1332, 0.3349, 0.2997], ["Sm", 0.4158, 0.0349, 0.8028], ["O", 0.4038, 0.9066, 0.7355], ["Sm", 0.7492, 0.9179, 0.2909], ["O", 0.6291, 0.7945, 0.7509], ["N", 0.4698, 0.0058, 0.5588], ["Sm", 0.2868, 0.4368, 0.4275], ["Sm", 0.6603, 0.7999, 0.6566], ["Sm", 0.0051, 0.0957, 0.754], ["O", 0.4596, 0.7195, 0.6133], ["O", 0.7692, 0.23, 0.5907], ["O", 0.1364, 0.8025, 0.4358], ["Sm", 0.0498, 0.722, 0.5185], ["O", 0.5044, 0.5475, 0.4615], ["O", 0.6255, 0.4114, 0.3237], ["Sm", 0.9719, 0.8057, 0.3827], ["N", 0.0788, 0.9339, 0.5392], ["O", 0.1554, 0.8668, 0.2669], ["O", 0.201, 0.6793, 0.6635], ["O", 0.5842, 0.4826, 0.566], ["O", 0.3657, 0.2783, 0.4153], ["Sm", 0.1859, 0.4366, 0.7375], ["Sm", 0.8598, 0.5576, 0.8447], ["N", 0.6362, 0.9988, 0.6538], ["N", 0.7694, 0.2605, 0.3624], ["Sm", 0.6176, 0.1435, 0.4249], ["Sm", 0.1376, 0.2489, 0.5521], ["O", 0.0492, 0.3777, 0.5397], ["Sm", 0.6346, 0.9816, 0.7473], ["Sm", 0.5032, 0.5857, 0.7675], ["N", 0.9882, 0.4704, 0.8728], ["N", 0.6636, 0.5588, 0.8107], ["H", 0.8915, 0.9864, 0.1919], ["H", 0.8302, 0.4863, 0.2054], ["H", 0.5326, 0.9235, 0.2274], ["H", 0.1922, 0.51, 0.212], ["H", 0.6314, 0.0441, 0.862], ["H", 0.6495, 0.5883, 0.8484], ["H", 0.8589, 0.7623, 0.9193], ["H", 0.9943, 0.4441, 0.9118]]}, "structure_after_r2scan": {"lattice_angstrom": [[11.46, 0.0, 0.0], [-5.73, 9.924, 0.0], [0.0, 0.0, 24.614]], "sites_fractional": [["Mo", 0.1955, 0.7052, 0.0532], ["Se", 0.8534, 0.367, 0.9858], ["Se", 0.8611, 0.3678, 0.1204], ["Mo", 0.3597, 0.0355, 0.0544], ["Se", 0.028, 0.7018, 0.9867], ["Se", 0.0273, 0.7012, 0.1213], ["Mo", 0.1936, 0.2053, 0.0522], ["Se", 0.8613, 0.8753, 0.988], ["Se", 0.859, 0.8658, 0.1205], ["Mo", 0.3635, 0.5366, 0.0516], ["Se", 0.0242, 0.2015, 0.9845], ["Se", 0.0317, 0.2106, 0.1199], ["Mo", 0.5267, 0.8686, 0.0542], ["Se", 0.1963, 0.5396, 0.9847], ["Se", 0.1948, 0.5351, 0.1172], ["Mo", 0.5238, 0.3668, 0.0532], ["Se", 0.1936, 0.0357, 0.9861], ["Se", 0.1919, 0.0387, 0.121], ["Mo", 0.6922, 0.703, 0.0525], ["Se", 0.3607, 0.369, 0.984], ["Se", 0.3593, 0.3699, 0.1205], ["Mo", 0.8614, 0.0399, 0.0554], ["Se", 0.5286, 0.7056, 0.9842], ["Se", 0.5257, 0.7007, 0.1207], ["Mo", 0.6908, 0.2013, 0.0548], ["Se", 0.3631, 0.8716, 0.9865], ["Se", 0.3605, 0.8694, 0.122], ["Mo", 0.8589, 0.5348, 0.0536], ["Se", 0.5253, 0.2002, 0.9859], ["Se", 0.5252, 0.2029, 0.1223], ["Mo", 0.0269, 0.8686, 0.054], ["Se", 0.6906, 0.5336, 0.9862], ["Se", 0.6896, 0.5358, 0.1197], ["Mo", 0.025, 0.3699, 0.0508], ["Se", 0.6941, 0.0366, 0.987], ["Se", 0.691, 0.0353, 0.1223], ["Sm", 0.5947, 0.1706, 0.6476], ["Sm", 0.6604, 0.2768, 0.2659], ["O", 0.6579, 0.3007, 0.4562], ["N", 0.3068, 0.4304, 0.5627], ["O", 0.2062, 0.2386, 0.2661], ["O", 0.3067, 0.638, 0.4333], ["O", 0.3576, 0.3699, 0.7328], ["O", 0.9096, 0.8991, 0.8241], ["Sm", 0.059, 0.6506, 0.2575], ["Sm", 0.3772, 0.8254, 0.6366], ["O", 0.5054, 0.159, 0.7419], ["O", 0.8726, 0.7258, 0.9075], ["N", 0.8223, 0.411, 0.7838], ["Sm", 0.6707, 0.0063, 0.555], ["O", 0.57, 0.8213, 0.4939], ["Sm", 0.3192, 0.9474, 0.3172], ["O", 0.3164, 0.1826, 0.5172], ["O", 0.312, 0.5403, 0.8206], ["O", 0.8749, 0.8438, 0.2997], ["Sm", 0.517, 0.6266, 0.5445], ["Sm", 0.895, 0.1498, 0.6574], ["O", 0.3947, 0.0023, 0.4106], ["Sm", 0.6331, 0.7457, 0.4174], ["O", 0.2303, 0.7168, 0.3241], ["O", 0.3247, 0.4654, 0.3393], ["Sm", 0.4027, 0.6791, 0.3074], ["O", 0.8555, 0.9118, 0.7029], ["O", 0.9248, 0.5345, 0.4557], ["N", 0.6231, 0.566, 0.6959], ["O", 0.115, 0.1804, 0.4559], ["Sm", 0.9359, 0.1511, 0.4142], ["O", 0.2567, 0.8499, 0.8689], ["O", 0.2334, 0.944, 0.6644], ["O", 0.9113, 0.0666, 0.5759], ["Sm", 0.7673, 0.5704, 0.6224], ["O", 0.1152, 0.5646, 0.7663], ["O", 0.0603, 0.2625, 0.8116], ["Sm", 0.9523, 0.4936, 0.698], ["Sm", 0.8523, 0.3475, 0.5172], ["N", 0.7435, 0.7537, 0.5844], ["Sm", 0.1062, 0.5962, 0.3986], ["O", 0.5031, 0.9188, 0.2653], ["Sm", 0.7258, 0.6244, 0.2804], ["O", 0.4401, 0.1498, 0.2816], ["N", 0.6333, 0.0743, 0.8428], ["Sm", 0.2944, 0.142, 0.7142], ["Sm", 0.2285, 0.0576, 0.4398], ["N", 0.1038, 0.1348, 0.6788], ["Sm", 0.5073, 0.3522, 0.4904], ["Sm", 0.1647, 0.5164, 0.5917], ["O", 0.9431, 0.1127, 0.326], ["O", 0.9542, 0.6181, 0.3389], ["O", 0.7696, 0.1242, 0.4725], ["O", 0.9333, 0.526, 0.5786], ["Sm", 0.8794, 0.9028, 0.5222], ["Sm", 0.4245, 0.418, 0.6403], ["O", 0.7374, 0.6412, 0.3771], ["Sm", 0.8585, 0.2569, 0.8248], ["O", 0.5958, 0.715, 0.2679], ["Sm", 0.3009, 0.0387, 0.5792], ["Sm", 0.6311, 0.3827, 0.7504], ["Sm", 0.1928, 0.6288, 0.8486], ["O", 0.1867, 0.5344, 0.2469], ["O", 0.4233, 0.2195, 0.6355], ["O", 0.8933, 0.0495, 0.2221], ["Sm", 0.7626, 0.4504, 0.3859], ["Sm", 0.3758, 0.8362, 0.4767], ["O", 0.0495, 0.3732, 0.6653], ["Sm", 0.3835, 0.294, 0.322], ["O", 0.7312, 0.3819, 0.6713], ["O", 0.2347, 0.7227, 0.5465], ["Sm", 0.0068, 0.9097, 0.644], ["Sm", 0.0674, 0.017, 0.2645], ["Sm", 0.821, 0.7293, 0.7611], ["O", 0.5788, 0.8659, 0.3629], ["Sm", 0.1597, 0.7833, 0.7363], ["Sm", 0.0768, 0.887, 0.8656], ["O", 0.1983, 0.0132, 0.7903], ["N", 0.9452, 0.7082, 0.6906], ["N", 0.8254, 0.5098, 0.2335], ["O", 0.8391, 0.1379, 0.7472], ["O", 0.0739, 0.3757, 0.3877], ["O", 0.859, 0.9028, 0.429], ["O", 0.0049, 0.7099, 0.8133], ["O", 0.162, 0.0131, 0.3495], ["Sm", 0.0972, 0.3306, 0.2994], ["Sm", 0.4129, 0.0234, 0.8211], ["O", 0.3872, 0.8756, 0.7577], ["Sm", 0.7331, 0.9411, 0.2891], ["O", 0.6229, 0.7761, 0.7618], ["N", 0.4634, 0.9893, 0.5598], ["Sm", 0.2748, 0.4226, 0.4335], ["Sm", 0.6486, 0.776, 0.6649], ["Sm", 0.9968, 0.0685, 0.7688], ["O", 0.4325, 0.6644, 0.6257], ["O", 0.7697, 0.216, 0.5921], ["O", 0.137, 0.8037, 0.4377], ["Sm", 0.0417, 0.7057, 0.5218], ["O", 0.5068, 0.5418, 0.4595], ["O", 0.6095, 0.4131, 0.3129], ["Sm", 0.9598, 0.8074, 0.3774], ["N", 0.0737, 0.9171, 0.5453], ["O", 0.1463, 0.8691, 0.2533], ["O", 0.1778, 0.6605, 0.6647], ["O", 0.5806, 0.465, 0.5688], ["O", 0.3714, 0.2772, 0.4113], ["Sm", 0.1763, 0.4055, 0.749], ["Sm", 0.8505, 0.5334, 0.8608], ["N", 0.6188, 0.9725, 0.6586], ["N", 0.7475, 0.2547, 0.3433], ["Sm", 0.6215, 0.112, 0.4087], ["Sm", 0.1352, 0.2206, 0.5468], ["O", 0.0498, 0.3595, 0.5203], ["Sm", 0.6208, 0.9639, 0.7559], ["Sm", 0.4938, 0.5649, 0.7822], ["N", 0.9894, 0.4545, 0.8891], ["N", 0.652, 0.5304, 0.8261], ["H", 0.8699, 0.0217, 0.1849], ["H", 0.8256, 0.5077, 0.192], ["H", 0.4835, 0.9264, 0.2276], ["H", 0.2002, 0.5149, 0.2099], ["H", 0.6344, 0.0149, 0.8739], ["H", 0.6357, 0.5611, 0.8631], ["H", 0.8184, 0.7638, 0.8955], ["H", 0.0284, 0.4041, 0.9093]]}, "definitions": "The barrier for holes is the channel's valence edge less the insulator's, and that for electrons is the insulator's conduction edge less the channel's. By our own rule, the glass's valence edge passes over one filled level for every 20 anions, which in oxides usually puts it 0.2 to 0.7 eV under the highest, and with nitrogen can put it further. Its conduction edge passes over up to as many empty levels that are spread over fewer than ten atoms.", "notes_on_the_results": {"why_null": "Most of this design's stacks have no gap, so charge can cross their interfaces and pin the line-up. The mean barriers are left null, as are those of each stack with no gap."}, "run_times": ["r²SCAN and HSE06 on the channel in our DFT code, 2 runs (3 to 12 atoms): 10 to 58 s each on 16 vCPUs (AMD EPYC).", "melt, quench and vibrations of the glass with PET-MAD, 6 runs (97 atoms): 1,543 to 2,017 s each on 4 vCPUs (AMD EPYC).", "r²SCAN relaxation of the glass in our DFT code, 6 runs (97 atoms): 235 to 1,047 s each on 16 vCPUs (AMD EPYC, Intel Xeon).", "levels of the glass in our DFT code, once with HSE06 and twice with dielectric-dependent PBE0, 6 runs (97 atoms): 273 to 784 s each on 16 vCPUs (AMD EPYC, Intel Xeon).", "melt and quench of the film with PET-MAD, 16 runs (125 atoms): 688 to 2,457 s each on 4 vCPUs (AMD EPYC, Intel Xeon).", "relaxation of the sheet on the film with PET-MAD and D3, 16 runs (161 atoms): 268 to 718 s each on 4 vCPUs (AMD EPYC).", "r²SCAN+rVV10 relaxation of the stack in our DFT code, 16 runs (161 atoms): 120 to 409 s each on 16 vCPUs (AMD EPYC, Intel Xeon)."]}